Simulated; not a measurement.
{"formula": "LiTlNd2Mo4O16", "space_group": "C2/c", "property": "point defect", "of": {"defect": "Tl vacancy"}, "method": {"name": "HSE06 supercell at one k-point, with the atoms held where r²SCAN left them after a search in PBEsol, and corrected for its size", "program": "VASP 6.6.1, with our DFT code for the band gap and the permittivities, and pydefect 0.10.1 for the correction", "known_error": "This sort of defect wasn't checked systematically, but donors' levels deeper than 0.1 eV were 0.3 eV from measured ones on average, and anion vacancies' 0.5 eV; it binds localised holes less deeply than our study in r²SCAN, by up to 2 eV in the widest gaps."}, "notes": ["Charges from +1 to −1 were calculated, in a supercell of 144 atoms whose images lie 10.3 Å apart. There, at one mean-value k-point, away from Γ, VASP relaxed seven defect structures with PBEsol, and then, with r²SCAN, the best at each charge that the defect held. A relaxation stops, often at its first step in the second functional, once it is predicted to gain under 4 meV more in the first or 8 meV in the second, and that gain is counted. One that runs out of steps may have up to 50 meV left. The size correction (after Kumagai and Oba) uses a static permittivity of 11.8 to 16.1 by axis.", "In such a compound of Mo and Tl, HSE06's gap may be too wide as well as too narrow, and the levels' depths err with it.", "The remaining notes are on the crystal's structure and ground state.", "Nd is calculated as trivalent, with its 4f electrons held in the core, so their moment and levels are left out. Its PAW file is pslibrary's, regenerated with an added f projector that was set by agreement with VASP.", "The gap in r²SCAN is usually too narrow, but the 4f levels that are left out, above all Pr's and Tb's, can really lie inside a wide gap, and make the real one narrower still.", "The ground state's values with spin–orbit coupling are our DFT code's without it, plus the changes that VASP finds in r²SCAN, since our DFT code can't add it with our PAW files that hold 4f electrons in the core."], "caution": "Some of these results are doubtful; see the notes after them.", "structure": {"cell": {"a": 5.331, "b": 12.956, "c": 19.656, "beta": 93.43}, "sites": [["Li", "4e", 0, 0.1848, 0.25], ["Tl", "4e", 0, 0.4649, 0.25], ["Nd", "8f", -0.0001, 0.3536, 0.0337], ["Mo", "8f", 0.0127, 0.2474, 0.6495], ["Mo", "8f", 0.0168, 0.0621, 0.0929], ["O", "8f", 0.1024, 0.0936, 0.3298], ["O", "8f", 0.1263, 0.3635, 0.8296], ["O", "8f", 0.1509, 0.1658, 0.0431], ["O", "8f", 0.1704, 0.2611, 0.5694], ["O", "8f", 0.2222, 0.044, 0.6022], ["O", "8f", 0.231, 0.2119, 0.715], ["O", "8f", 0.235, 0.1561, 0.8651], ["O", "8f", 0.2452, 0.4802, 0.5401]], "relaxed_in": "r²SCAN", "starting_structure": "a calculated one from the Materials Project"}, "values": {"host_band_gap_eV": 3.81, "stable_charges": [0, -1], "further_charges_may_be_stable": true, "transition_levels": [{"charges": "0/-1", "above_valence_band_eV": null, "below_conduction_band_eV": null}]}, "ground_state": {"method": "r²SCAN", "program": "our DFT code", "energy_above_hull_meV_per_atom": 0, "magnetic_order_without_4f_moments": "none"}, "notes_on_the_results": {"notes": ["VASP then ran HSE06 on two of the defect's structures and on the perfect cell, with the atoms held. Those are the states that were stable in r²SCAN or might become so, and the hybrid hasn't tested any other charge. The valence-band top is the perfect cell's highest level, moved by r²SCAN's step from its k-point to the true top, and the gap of 3.8 eV is HSE06's by our DFT code. These values leave out spin–orbit coupling, which hardly changes the ground state's gap. The 4f electrons of Nd are held in the core, so any band edge, level or trapping that they would bring is left out.", "As the Fermi level rises through the gap, the defect's charge goes from 0 to −1. (0/−1) isn't settled: at a charge of 0, the study in r²SCAN, with self-interaction taken out, traps its hole, and the hybrid binds it less than that study does, and by under 0.6 eV if at all, on a structure from that study. It isn't known whether the defect can turn positive.", "Counting from the valence-band top, the study from r²SCAN's energies, in the same gap, has (0/−1) at 0.90 eV. That study's energy at a charge of 0 isn't plain r²SCAN's, whose self-interaction tends to spread a carrier. The trapped hole's energy is taken from its orbital, as calculated in the same structure without that carrier.", "At a charge of −1, its 10 nearest O (at first 2.77 to 3.18 Å away) move about 0.05 Å outwards.", "With self-interaction taken out, the study in r²SCAN traps a hole 0.90 eV from the valence-band top, at a charge of 0. Methods can differ by half an eV or more on such a carrier, even on one structure.", "These further numbers aren't settled. A state at a charge of 0 isn't counted, since a carrier is bound less than in r²SCAN with its self-interaction taken out. If it is counted, then by HSE06's own states, at 0 and −1, (0/−1) lies 0.51 eV above the valence-band top.", "No starting structure put a second hole into the first one's distortion, so a state with two may lie lower than any here, which would deepen its level or add one."]}, "run_times": {"this_property": ["Our DFT code, r²SCAN single point, 2 runs (48 atoms): 14 s (20 k-points) and 26 s (75 k-points) on 16 vCPUs (Intel Xeon).", "Our DFT code, HSE06 single point with band energies (48 atoms, 12 k-points, bands at 2 k-points): 4.5 min on 32 vCPUs (Intel Xeon).", "Our DFT code, r²SCAN single point with band energies (48 atoms, 45 k-points, bands at 4 k-points): 31 s on 16 vCPUs (Intel Xeon).", "Our DFT code, r²SCAN DFPT Γ-point phonons, permittivity and Born charges with their ground state (48 atoms, 20 k-points, 72-point k-mesh for the field's response in a reduced basis): 1.8 h on 16 vCPUs (Intel Xeon).", "pydefect, finite-size charge corrections, 13 runs: 2 to 9 s each on 4 vCPUs, summing to 43 s.", "Its runs, timed or not, include those on the perfect crystal, and the semilocal search for the defect's structures."]}}